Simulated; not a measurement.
{"material": "amorphous Ga₈Se₉₂", "family": "selector and phase-change alloys", "design": {"base": "Se", "second": "Ga", "second_percent": 8, "third": null, "third_percent": 0, "fourth": null, "fourth_percent": 0}, "nominal_atomic_percent": {"Ga": 8.0, "Se": 92.0}, "method": "One cell of this glass, which learned potentials quenched from the melt and DFT then relaxed. One cell's values scatter about the glass's. The melts were cooled under a load, which was chosen to bring six trial glasses near their measured densities. So fast a quench leaves more disorder than a real glass has, and the composition may really crystallise or unmix. VASP then calculated the cells in r²SCAN+rVV10 at one k-point, without spin. A cell counts as relaxed if no force is over 0.15 eV/Å. A learned potential proposes how the ions follow a strain or a field, and directions in which it slides are pinned. That can leave one cell's modulus a fifth too high. The moduli are Voigt's averages, an upper bound. Neighbours are counted within 0.4 Å of the sum of their covalent radii but not across four-membered rings, and their means are over the atoms. The mean bond length averages each kind of bond's median. The formation energy is from the elements' crystals and molecules, whose runs had their own cutoff and k-meshes, with no correction. The electrons' responses are plain r²SCAN's. The spectrum is of independent electrons on a finer mesh, with the empty bands raised by HSE06's shift. Tauc's line is fitted where α is 100,000 to 400,000 per cm. The index is at 1550 nm, from that spectrum alone. The index leaves out the defects' absorption, below the Tauc gap or under 0.25 eV in r²SCAN. A nearly gapless cell's index can be a fifth from the others'.", "check_against_measurements": {"summary": "Against measurements on chalcogenide films and glasses, this method's mean error, and its root-mean-square error in a change, were: density 3% low and 4% (32 cases, and 1 with no value); Young's modulus 14% low and 20% (32 cases); index 7% high and 11% (18 cases); dielectric constant κ 4% high and 24% (8 cases, and 2 with no value); Tauc gap 22% low and 29% (27 cases). Over amorphous materials of all sorts, they were 1% high and 2% for 50 bond lengths, and 1% high and 13% for 53 coordination numbers. Between like materials the Tauc gap did no better than predicting no change. There were too few cases to judge dielectric constant κ. No formation energy or thermal conductivity was compared.", "properties": {"density": {"bar": "met", "least_change_taken_as_resolved": "10%"}, "Young's modulus": {"bar": "missed, with an error in a change of 20%, against a bar of 13% and 44% for predicting no change", "least_change_taken_as_resolved": "22%"}, "refractive index": {"bar": "missed, with an error in a change of 11%, against a bar of 3.5% and 22% for predicting no change", "least_change_taken_as_resolved": "13%"}, "mean bond length": {"bar": "missed, with an error in a change of 2.7% among films, against a bar of 2% and 22% for predicting no change", "least_change_taken_as_resolved": "4%"}, "mean coordination number": {"bar": "missed, with an error in a change of 13% (15% among films), against a bar of 10% and 69% for predicting no change", "least_change_taken_as_resolved": "17%"}}, "failed": {"Tauc gap, between like materials": "an error in a change of 29%, against a bar of 9% and 24% for predicting no change"}}, "atoms_in_the_cell": {"Ga": 8, "Se": 92}, "density_g_per_cm3": 4.275, "youngs_modulus_gpa": 14.325, "mean_coordination": 2.22, "mean_bond_length_angstrom": 2.376, "formation_energy_ev_per_atom": -0.04, "refractive_index": 2.661, "tauc_gap_ev": 1.323, "bulk_modulus_gpa": 10.426, "shear_modulus_gpa": 5.635, "hse06_gap_between_levels_at_gamma_ev": 0.385, "failures": ["It gave no response to a field. Its gap in r²SCAN is under 0.25 eV, which is too narrow for a finite field."], "structure_from_the_learned_potential": {"cubic_cell_side_angstrom": 14.468, "positions_angstrom": {"Ga": [[11.552, 10.311, 9.454], [11.545, 5.838, 2.352], [13.105, 4.46, 7.86], [7.234, 6.191, 6.295], [8.496, 4.536, 3.049], [10.726, 5.209, 6.081], [11.174, 1.588, 7.372], [9.216, 7.964, 4.111]], "Se": [[0.851, 5.15, 7.123], [13.037, 0.052, 7.162], [11.385, 6.11, 8.176], [10.12, 0.793, 0.481], [14.197, 11.148, 6.437], [6.395, 10.642, 10.042], [9.078, 0.616, 6.664], [6.494, 10.938, 2.649], [7.043, 14.109, 12.775], [2.757, 6.627, 1.777], [12.871, 0.064, 3.67], [5.87, 13.014, 5.479], [3.461, 0.322, 8.011], [2.628, 8.94, 5.583], [12.669, 12.756, 12.518], [1.725, 11.847, 11.832], [8.326, 8.266, 6.303], [9.913, 6.197, 13.551], [6.434, 7.814, 9.512], [10.665, 10.228, 12.849], [2.946, 12.904, 2.234], [10.713, 13.503, 3.828], [3.488, 13.034, 12.811], [1.944, 13.021, 8.257], [11.621, 5.892, 12.078], [3.704, 8.176, 7.588], [12.876, 13.564, 9.273], [11.802, 10.594, 4.116], [5.533, 6.097, 12.773], [11.578, 9.296, 7.27], [2.888, 9.606, 9.244], [3.613, 8.794, 2.145], [1.52, 12.465, 5.918], [2.055, 2.03, 2.831], [2.962, 9.825, 0.144], [9.005, 12.445, 12.724], [7.987, 6.794, 2.409], [1.564, 1.572, 13.684], [5.145, 6.716, 5.306], [11.414, 6.919, 4.507], [6.641, 10.888, 6.289], [13.983, 8.173, 2.013], [10.525, 3.749, 2.124], [7.188, 7.395, 11.692], [2.913, 2.761, 0.805], [5.035, 4.111, 8.611], [5.854, 11.872, 0.567], [7.006, 1.856, 0.757], [0.48, 5.166, 13.626], [12.621, 8.773, 0.141], [4.272, 11.505, 9.192], [0.093, 11.909, 13.554], [7.014, 5.531, 8.687], [13.237, 2.959, 9.706], [6.351, 2.297, 7.924], [10.58, 7.736, 0.91], [3.399, 0.241, 3.628], [4.553, 5.151, 2.183], [0.552, 6.964, 9.747], [7.899, 3.397, 13.706], [6.195, 3.917, 12.189], [6.576, 10.288, 13.583], [7.246, 12.97, 3.574], [9.598, 12.968, 0.471], [13.859, 13.357, 1.925], [7.783, 11.377, 8.232], [6.648, 2.965, 2.802], [0.395, 8.804, 5.978], [2.309, 2.246, 8.601], [2.544, 6.347, 10.823], [9.395, 0.907, 4.362], [12.472, 1.04, 0.278], [8.52, 4.308, 5.538], [6.423, 14.176, 10.591], [3.144, 0.789, 12.165], [9.846, 10.014, 2.961], [12.181, 3.263, 5.871], [10.948, 11.332, 6.191], [1.538, 3.041, 6.457], [13.883, 10.421, 10.1], [4.457, 9.092, 13.045], [1.939, 4.345, 11.884], [13.907, 5.838, 1.952], [10.081, 9.104, 10.908], [14.038, 8.447, 11.313], [4.211, 4.744, 4.479], [12.9, 4.194, 13.17], [10.949, 2.425, 9.586], [12.89, 0.647, 12.472], [7.649, 1.596, 9.717], [0.966, 11.843, 2.957], [10.736, 12.579, 9.338]]}}, "structure_relaxed_by_dft": {"cubic_cell_side_angstrom": 14.484, "positions_angstrom": {"Ga": [[11.185, 10.501, 9.627], [11.523, 6.034, 2.393], [13.169, 4.461, 7.851], [7.236, 6.123, 6.366], [8.459, 4.66, 3.064], [10.744, 5.205, 6.096], [11.192, 1.571, 7.312], [9.199, 8.036, 4.255]], "Se": [[0.885, 5.172, 7.045], [12.936, 14.362, 6.98], [11.394, 6.071, 8.211], [10.558, 1.013, 0.59], [14.263, 11.258, 6.271], [6.305, 10.709, 10.09], [9.121, 0.585, 6.48], [6.554, 10.771, 2.684], [7.213, 13.684, 12.693], [2.685, 6.742, 1.902], [13.063, 0.113, 3.459], [5.576, 12.828, 5.412], [3.499, 0.293, 8.16], [2.807, 9.146, 5.602], [12.8, 12.644, 12.427], [1.839, 11.708, 11.785], [8.32, 8.224, 6.487], [9.811, 6.328, 13.651], [6.307, 7.482, 9.64], [9.758, 10.592, 13.068], [3.13, 12.999, 2.195], [10.782, 13.641, 3.708], [3.531, 12.913, 12.856], [1.779, 13.187, 8.29], [11.497, 6.037, 12.15], [3.61, 8.176, 7.629], [12.972, 13.489, 9.133], [11.868, 10.621, 4.29], [5.286, 5.767, 12.879], [11.28, 9.293, 7.465], [2.831, 9.596, 9.311], [3.607, 8.882, 2.229], [1.53, 12.687, 5.914], [2.131, 2.089, 2.695], [3.011, 9.925, 0.21], [9.463, 12.936, 12.872], [7.905, 6.942, 2.555], [1.717, 1.607, 13.563], [5.124, 6.609, 5.385], [11.404, 7.014, 4.593], [6.321, 10.77, 6.333], [13.896, 8.426, 1.936], [10.512, 3.95, 2.116], [6.975, 7.067, 11.861], [3.033, 2.8, 0.681], [4.983, 3.912, 8.721], [6.202, 11.673, 0.473], [7.39, 1.76, 0.827], [0.421, 5.132, 13.611], [12.536, 8.89, 0.082], [4.203, 11.51, 9.348], [0.154, 11.628, 13.451], [7.027, 5.387, 8.76], [13.318, 2.958, 9.695], [6.448, 2.205, 8.03], [10.475, 7.935, 0.955], [3.502, 0.358, 3.575], [4.544, 5.312, 2.067], [0.436, 7.021, 9.658], [7.922, 3.224, 13.563], [6.013, 3.597, 12.264], [6.614, 9.875, 13.614], [7.138, 12.83, 3.652], [10.188, 13.296, 1.314], [14.049, 13.258, 1.859], [7.58, 11.428, 8.157], [6.646, 3.075, 2.63], [0.548, 8.977, 5.636], [2.428, 2.31, 8.644], [2.397, 6.413, 10.785], [9.475, 1.091, 4.235], [12.871, 1.107, 0.097], [8.544, 4.285, 5.551], [7.017, 13.777, 10.363], [3.274, 0.628, 12.123], [9.83, 10.16, 3.187], [12.222, 3.273, 5.845], [10.867, 11.307, 6.338], [1.654, 3.055, 6.482], [13.613, 10.296, 9.755], [4.357, 8.957, 13.104], [1.794, 4.374, 11.796], [13.875, 6.086, 1.968], [9.549, 9.452, 11.02], [13.9, 8.51, 11.213], [4.329, 4.679, 4.342], [12.78, 4.302, 13.194], [11.042, 2.309, 9.564], [13.064, 0.488, 12.322], [7.826, 1.496, 9.779], [1.206, 11.864, 2.934], [10.716, 12.843, 9.446]]}}, "run_times": ["melt and quench on a learned NEP in LAMMPS, and an anneal on PET-MAD-S 1.6, 6 runs (100 atoms): 959 to 1,429 s each on 4 vCPUs (AMD EPYC).", "r²SCAN+rVV10 relaxation in VASP, 6 runs (100 atoms): 1,354 to 2,696 s each on 16 vCPUs (AMD EPYC).", "a step, with no result, 4 runs: 105 to 142 s each on 16 vCPUs (AMD EPYC, Intel Xeon).", "r²SCAN+rVV10 elastic constants in VASP, 6 runs (100 atoms): 1,281 to 1,993 s each on 16 vCPUs (AMD EPYC).", "HSE06 levels in VASP, 4 runs (100 atoms): 279 to 1,751 s each on 16 vCPUs (AMD EPYC).", "r²SCAN optical spectrum in VASP, 4 runs (100 atoms): 432 to 1,238 s each on 16 vCPUs (AMD EPYC, Intel Xeon)."]}